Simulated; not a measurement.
{"formula": "MgCdTe2", "space_group": "R3m", "property": "Pockels effect", "method": {"name": "r²SCAN perturbation theory for χ⁽²⁾, the Raman tensors and the Born charges, and r²SCAN+rVV10 finite displacements for the vibrations at Γ, in a clamped cell at 0 K and at low optical frequency", "program": "The DFT code, with our own scripts for combining those by Veithen, Gonze and Ghosez's formula", "known_error": "In our tests on ten bulk crystals with gaps over 1.5 eV in r²SCAN, a main entry was typically 16% from the measured one and 0.6 to 1.3 times it, but three or four times off against films of AlN and GaN, and other entries were rougher."}, "notes": ["r is in Voigt's notation, with x along a and z along c. Symmetry gives the entries that aren't listed, and all change sign in the inverted crystal.", "Each largest value is over all polarisations of the light and directions of the field. The field's sense, which isn't given, is the one that makes r positive, and its parts' signs follow that.", "A field E changes the refractive index n by −n³rE/2.", "The values leave out spin–orbit coupling.", "The remaining notes are on the crystal's structure and ground state.", "The gap in r²SCAN+rVV10 is typically 20 to 30% too narrow, by our tests.", "With spin–orbit coupling a gap in r²SCAN+rVV10 is usually too narrow, so it needn't be nearer the real one than the gap without."], "values": {"largest_r_pm_per_V": 4.53, "largest_n3r_pm_per_V": 68.3, "largest_n3r_over_the_permittivity_along_the_field_pm_per_V": 7.86, "of_the_largest_r": {"light_polarised": "at θ = 71° from z and φ = −30° from x", "field": "at θ = 70° from z and φ = −30° from x", "electrons_part_pm_per_V": 3.86, "ions_part_pm_per_V": 0.67, "clamped_permittivity_along_the_field": 8.7, "vibrations_that_give_most": [{"frequency_cm-1": 33, "part_pm_per_V": 0.46, "kinetic_energy": "69% on Te and 22% on Cd"}, {"frequency_cm-1": 141, "part_pm_per_V": 0.21, "kinetic_energy": "50% on Te and 50% on Cd"}, {"frequency_cm-1": 244, "part_pm_per_V": -0.12, "kinetic_energy": "84% on Mg and 16% on Te"}]}, "r_pm_per_V": {"r33": 3.35, "r22": -3.28, "r13": -2.17, "r51": -2.13}, "electrons_parts_pm_per_V": {"r33": 3.21, "r22": -2.88, "r13": -1.74, "r51": -1.77}, "ions_parts_pm_per_V": {"r33": 0.14, "r22": -0.4, "r13": -0.43, "r51": -0.36}, "refractive_indices_for_light_polarised": {"across c": 2.473, "along c": 2.451}}, "structure": {"cell": {"a": 4.585, "c": 22.402}, "sites": [["Mg", "3a", 0, 0, 0], ["Cd", "3a", 0, 0, 0.4986], ["Te", "3a", 0, 0, 0.3725], ["Te", "3a", 0, 0, 0.8756]], "relaxed_in": "r²SCAN+rVV10", "starting_structure": "a calculated one from the Alexandria database"}, "ground_state": {"method": "r²SCAN+rVV10", "program": "dft", "energy_above_hull_meV_per_atom": 2, "magnetic_order": "none"}, "notes_on_the_results": {"notes": ["The electrons' response keeps r²SCAN's own gap, which is about 1.9 eV on its k-mesh, though a mesh can miss the band edges. The cell is clamped, as above its acoustic resonances, so the part that a piezoelectric strain adds is left out.", "The product n³r is largest for about the same light and field as r.", "The ratio of n³r to the clamped permittivity along the field is largest for about the same light and field as r."]}, "run_times": {"this_property": ["r²SCAN DFPT Raman tensors and χ⁽²⁾ with their ground state (4 atoms, 5×5×5 k-mesh, 10×10×10 k-mesh for the field's response in a reduced basis): 11 min on 16 vCPUs (AMD EPYC).", "r²SCAN+rVV10 finite-difference Γ-point phonons with their ground state (4 atoms, 108 k-points): 57 s on 16 vCPUs (AMD EPYC).", "r²SCAN DFPT permittivity and Born charges with their ground state (4 atoms, 108 k-points, 600-point k-mesh for the field's response in a reduced basis): 6.3 min on 4 vCPUs (AMD EPYC).", "Together these used 3.7 vCPU-hours."]}}